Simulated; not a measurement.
{"formula": "BaCr0.75Co0.25P2O7", "space_group": "P-1", "property": "random alloy", "of": {"alloy": "BaCr1-xCoxP2O7", "x": 0.25}, "method": {"name": "r²SCAN+U (U = 2.3 eV on Co and 1 eV on Cr) on a special quasirandom cell of 88 atoms, at 0 K and without the entropy of mixing; the gap is HSE06's without spin–orbit coupling, from that cell's highest filled level to its lowest empty one", "program": "The DFT code, and icet 4.0 for the arrangement", "known_error": "In our tests on 44 magnetic insulators of 3d metals, HSE06 missed the measured gap, mostly an edge of absorption, by 0.7 eV on average, and was usually too wide."}, "notes": ["The gap is that of one small arrangement, whose outermost levels may lie on a few atoms, so it can differ in a larger cell.", "In our tests two codes' mixing energies differed by up to 1.3 meV per atom, which here would be 0.08 eV in the interaction parameter.", "r²SCAN+U can choose the wrong magnetic order for an end member, or give one to a crystal that really has none.", "The cell holds only 2 Co atoms, so it is a rough stand-in for a random alloy.", "The distances are means over each shared site's 5 nearest atoms.", "The formation energy is relative to bcc Ba, Co's fitted energy, Cr's fitted energy, black P (measured enthalpies usually start from red P or else from white P, which lies higher) and O₂'s fitted energy."], "caution": "Some of these results are doubtful; see the notes after them.", "structure": {"cell": {"a": 5.357, "b": 7.366, "c": 7.591, "alpha": 77.07, "beta": 90.96, "gamma": 85.28}, "sites": [["Ba", "2i", 0.2083, 0.2246, 0.43], [{"Cr": 0.75, "Co": 0.25}, "2i", 0.1916, 0.3591, 0.9004], ["P", "2i", 0.2842, 0.817, 0.901], ["P", "2i", 0.3003, 0.7335, 0.2882], ["O", "2i", 0.0804, 0.6105, 0.3004], ["O", "2i", 0.0865, 0.6736, 0.9087], ["O", "2i", 0.2225, -0.0104, 0.7572], ["O", "2i", 0.2708, 0.8774, 0.0935], ["O", "2i", 0.2881, 0.8475, 0.4305], ["O", "2i", 0.4526, 0.2783, 0.1051], ["O", "2i", 0.4482, 0.3821, 0.7043]], "relaxed_in": "r²SCAN+U", "starting_structure": "one between the relaxed BaCrP2O7 and BaCoP2O7, both begun in the structure of BaCrP2O7, which is a measured one from the Crystallography Open Database"}, "values": {"band_gap_eV": 3.53, "mixing_energy_meV_per_atom": 1.5, "interaction_parameter_eV_per_shared_site": 0.087, "formation_energy_eV_per_atom": -2.721, "net_spin_moment_μB_per_atom": 0.0, "mean_sizes_of_spin_moments_in_atomic_spheres_μB": {"Co": 2.6, "Cr": 3.12}, "density_g_per_cm3": 4.17, "volume_Å3_per_atom": 13.22, "volume_above_vegards_law_percent": 0.2, "mean_nearest_neighbour_distances_Å": {"Cr–O": 2.12, "Co–O": 2.07}}, "ground_state": {"method": "r²SCAN+U", "program": "dft", "energy_above_hull_meV_per_atom": 16}, "notes_on_the_results": {"notes": ["Among measured and predicted phases the hull is of BaCr2(P2O7)2 (P-1), Ba2P2O7 (Pnma), BaCrP2O7 (P-1) and Co, and lies 15 meV per atom below the end members in this structure, from which the mixing energy is taken.", "The cell's spins were started in the antiferromagnetic order that was found for BaCrP2O7, with its ions' orbitals filled as in the end members. No other start was tried, so a lower state may exist, and a real alloy's spins may be disordered. The mixing energy is taken from each end member's own lowest state, which for BaCoP2O7 is antiferromagnetic.", "The structure is the supercell's average, in BaCrP2O7's symmetry, and the atoms lie up to 0.14 Å from its sites. A learned potential took the relaxation's first steps, and DFT finished it.", "The lowest calculated mixture of competing phases rests on the fitted energy of Co, with which that metal's compounds are usually off by 0.1 eV for each of its atoms, and seldom by over 0.3. Alloys and other metal-rich compounds of Co are left out in r²SCAN+U, and one of them might lower the mixture."]}, "run_times": {"this_property": ["The learned potential PET-OMat, first guess at the structure, which DFT may not use, 2 runs (22 atoms): 10 s each on 4 vCPUs.", "r²SCAN+U single point, 29 runs (spin-polarised): from 9 s (22 atoms, 36 k-points, light settings) to 52 s (44 atoms, 72 k-points) on 16 vCPUs, summing to 8.8 min.", "r²SCAN+U search for the lowest filling of the orbitals, 3 runs (22 atoms, 12 k-points, spin-polarised, light settings): 41 s to 3.3 min each on 4 vCPUs (AMD EPYC), summing to 5.5 min.", "r²SCAN+U search for the lowest filling of the orbitals, 2 runs (44 atoms, spin-polarised, light settings): 12 s (6 k-points) and 48 s (8 k-points) on 16 vCPUs (AMD EPYC).", "r²SCAN+U relaxation (22 atoms, 36 k-points, spin-polarised, 8 steps): 35 s on 16 vCPUs (AMD EPYC).", "r²SCAN+U single point with band energies, 2 runs (44 atoms, 72 k-points, spin-polarised): 80 s (bands at 59 k-points) and 96 s (bands at 87 k-points) on 16 vCPUs (AMD EPYC).", "r²SCAN+U single point, 33 runs (spin-polarised): from 8 s (22 atoms, 36 k-points) to 3.8 min (88 atoms, 36 k-points) on 16 vCPUs (AMD EPYC), summing to 15 min.", "r²SCAN+U single point (22 atoms, 36 k-points, light settings): 14 s on 4 vCPUs (AMD EPYC).", "r²SCAN+U relaxation, 3 runs (spin-polarised): from 20 s (22 atoms, 36 k-points, 8 steps) to 3.6 min (88 atoms, 12 k-points, 6 steps) on 16 vCPUs (AMD EPYC), summing to 4.3 min.", "r²SCAN+U single point with band energies, 4 runs (spin-polarised): from 85 s (44 atoms, 75 k-points, bands at 30 k-points) to 12 min (88 atoms, 36 k-points, bands at 78 k-points) on 16 vCPUs (AMD EPYC), summing to 24 min.", "The learned potential PET-OMat, relaxations of the shaken end members, with the choice of their supercell (88 atoms): 87 s on 4 vCPUs (AMD EPYC).", "icet and the learned potential PET-OMat, search for a special quasirandom structure, and its relaxation to start DFT from (88 atoms): 93 s on 4 vCPUs (AMD EPYC).", "HSE06 single point with band energies (88 atoms, 8 k-points, bands at 2 k-points, spin-polarised): 5.8 min on 32 vCPUs (AMD EPYC).", "Together these used 19 vCPU-hours.", "Its runs, timed or not, include those on its pure end members."]}}